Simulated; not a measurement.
{"formula": "NiRe2O8·4H2O", "space_group": "P-1", "property": "magnetic ground state among collinear orders", "method": {"name": "r²SCAN+U+rVV10 (U = 2.4 eV on Ni)", "program": "dft", "known_error": "On oxides and halides with a U in our tests, it told rightly whether a magnet has a net moment or is an antiferromagnet in 158 of 184, missed measured ordered moments by 0.3 μB on average, and gave an order to 10 of 11 that really have none. Its competing phases and elements may have used any of our builds. Put on one zero, their energies agreed within 0.13 meV per atom in nine of ten, but about one magnetic run in fifty ended in another state."}, "notes": ["The moments are spins alone, and a site's is that within a sphere whose radius is about 0.4 of its atom's shortest bond.", "The values with spin–orbit coupling rest on a further run, with no atom moved and the spins started along c. All the others leave it out.", "In our tests on oxides of divalent Mn or Ni, the gap in r²SCAN with a U was mostly too narrow, by up to 1.8 eV."], "caution": "Some of these results are doubtful; see the notes after them.", "values": {"magnetic_order": "ferromagnetic", "kind_of_order_is_decided_in_this_method": false, "net_moment_μB_per_formula_unit": 2.0, "magnetisation_T": 0.094, "site_moments_μB": {"Ni": 1.73}, "with_spin_orbit": {"sizes_of_spin_moments_μB": {"Ni": 1.72}, "net_spin_moment_μB_per_formula_unit": 2.0}, "without_it_on_the_same_k_points": {"sizes_of_spin_moments_μB": {"Ni": 1.73}, "net_spin_moment_μB_per_formula_unit": 2.0}, "list_of_orders": [{"order": "spins opposed in all of the Ni–Ni pairs at 6.29 Å, none at 6.81 Å and all at 6.89 Å", "energy_meV_per_magnetic_atom": -0.2}, {"order": "spins opposed in all of the Ni–Ni pairs at 6.29 Å, all at 6.81 Å and all at 6.89 Å", "energy_meV_per_magnetic_atom": -0.1}, {"order": "spins opposed in all of the Ni–Ni pairs at 6.29 Å, none at 6.81 Å and none at 6.89 Å", "energy_meV_per_magnetic_atom": -0.1}, {"order": "spins opposed in none of the Ni–Ni pairs at 6.29 Å, all at 6.81 Å and all at 6.89 Å", "energy_meV_per_magnetic_atom": -0.1}, {"order": "parallel spins", "energy_meV_per_magnetic_atom": 0}]}, "structure": {"cell": {"a": 6.807, "b": 6.289, "c": 6.89, "alpha": 66.06, "beta": 70.04, "gamma": 72.07}, "sites": [["Ni", "1a", 0, 0, 0], ["Re", "2i", 0.4269, 0.6727, 0.7108], ["O", "2i", 0.0188, 0.3341, 0.7822], ["O", "2i", 0.1225, 0.0837, 0.1849], ["O", "2i", 0.2984, 0.8993, 0.8197], ["O", "2i", 0.3031, 0.3191, 0.3863], ["O", "2i", 0.3263, 0.7186, 0.496], ["O", "2i", 0.386, 0.4047, 0.9112], ["H", "2i", 0.1259, 0.3303, 0.6459], ["H", "2i", 0.104, 0.5457, 0.2598], ["H", "2i", 0.1951, -0.0433, 0.2915], ["H", "2i", 0.2198, 0.1928, 0.0925]], "relaxed_in": "r²SCAN+U+rVV10 (U = 2.4 eV on Ni)", "starting_structure": "a measured one from the Crystallography Open Database"}, "ground_state": {"method": "r²SCAN+U+rVV10", "program": "dft", "energy_above_hull_meV_per_atom": 0}, "notes_on_the_results": {"notes": ["By their coarse meshes of k-points, the list's energies can be several meV off.", "The lowest orders that were compared lie within 1 meV per magnetic atom of each other, so in this method the crystal would order only below about 10 K, if at all, unless other pairs of spins couple more strongly.", "Its volume ends 8% smaller and its cell's b ends 7% shorter than in the measured structure from which it began. The calculation leaves out thermal and zero-point expansion.", "The magnetic order is undecided, since the lowest states are too close to rank with confidence. One of them has opposed spins and no net moment, and the values are for another.", "No state is clearly lower than this one, of those found from 13 collinear starts. The list's distances and energies, per Ni, are from rougher runs with fewer k-points, on the structure relaxed from parallel spins. With the full k-points, and relaxed only where that promised a gain, the best other state lies 0.2 meV per Ni lower. That is so slight that parallel spins are shown by convention. The gap depends on the order: in r²SCAN+U+rVV10 and on the same k-points, another state, with opposed spins and no net moment, has a gap that is 0.10 eV wider. The list leaves out further states, from −0.1 up."]}}